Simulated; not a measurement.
{"formula": "FeTe6O13", "space_group": "P-1", "property": "effective masses", "method": {"name": "r²SCAN+U without spin–orbit coupling or phonons, as the bare bands' conductivity masses, averaged over each edge's carriers at 300 K", "program": "The DFT code and BoltzTraP2 26.3.1"}, "notes": ["A carrier's mass is the harmonic mean over directions.", "The distance to the next band is the least at one k-point, among the states within 0.1 eV of the edge.", "Spin–orbit coupling on its heavy atoms can change the masses markedly.", "The moments are held in their order, which a real crystal may have lost at 300 K. Another order, even of nearly the same energy, can halve or double a heavy mass.", "Values are capped at 50 mₑ. A heavier mass is only rough, and the interpolation's noise can make it far too light.", "These masses can depend strongly on the U, and with the same U two codes differed by a quarter in one of our tests. Real carriers in such a crystal may hop as small polarons, which are left out.", "Coordinates of k are in the reciprocal axes of the conventional cell.", "The remaining notes are on the crystal's structure and ground state.", "The crystal's structure is within 0.1 Å of space group R-3.", "In our tests on oxides, the gap in r²SCAN with a U missed measured ones by 0.5 eV on average, and was about as often too wide as too narrow.", "r²SCAN+U can choose the wrong magnetic order, or give one to a crystal that really has none.", "With a U, an order of the d orbitals can distort a crystal far more than it really does."], "caution": "Some of these results are doubtful; see the notes after them.", "values": {"electron_mass_mₑ": 4.4, "electron_masses_by_direction_mₑ": {"at 11° from [01−1]": 3.9, "at 19° from [1−10]": 3.9, "at 2° from [111]": 6.2}, "electron_density_of_states_mass_mₑ": 8.4, "effective_density_of_conduction_states_at_300_K_per_cm3": 6.1e+20, "conduction_bottom_at": "zone-boundary point k = (0.5, 0.5, 0.5)", "distance_to_the_next_conduction_band_of_its_spin_eV": 0.01, "hole_mass_mₑ": "over 50", "hole_masses_by_direction_mₑ": {"at 17° from [10−1]": "over 50", "at 13° from [1−10]": "over 50", "at 4° from [111]": "over 50"}, "hole_density_of_states_mass_mₑ": 21, "effective_density_of_valence_states_at_300_K_per_cm3": 2.4e+21, "valence_top_at": "zone-boundary point k = (0.5, 0.5, 0)", "distance_to_the_next_valence_band_of_its_spin_eV": 1.22}, "structure": {"cell": {"a": 8.692, "b": 8.721, "c": 8.731, "alpha": 71.92, "beta": 72.01, "gamma": 72.11}, "sites": [["Fe", "2i", 0.2431, 0.2422, 0.2428], ["Te", "2i", 0.031, 0.9209, 0.3229], ["Te", "2i", 0.0777, 0.6773, 0.9706], ["Te", "2i", 0.1668, 0.4871, 0.5575], ["Te", "2i", 0.3248, 0.0295, 0.9202], ["Te", "2i", 0.4418, 0.8331, 0.5135], ["Te", "2i", 0.4876, 0.5577, 0.1663], ["O", "2i", 0.0441, 0.383, 0.1342], ["O", "2i", 0.101, 0.4224, 0.3973], ["O", "2i", 0.11, 0.8751, 0.8008], ["O", "2i", 0.1257, 0.1986, 0.8887], ["O", "2i", 0.1366, 0.0418, 0.3837], ["O", "2i", 0.1972, 0.699, 0.4453], ["O", "2i", 0.2003, 0.8889, 0.1253], ["O", "2i", 0.3001, 0.5551, 0.8045], ["O", "2i", 0.385, 0.1357, 0.0405], ["O", "2i", 0.3973, 0.1011, 0.422], ["O", "2i", 0.4118, 0.4112, 0.4109], ["O", "2i", 0.4213, 0.3975, 0.1016], ["O", "2i", 0.446, 0.196, 0.6983]], "relaxed_in": "r²SCAN+U (U = 2.5 eV on Fe)", "starting_structure": "a calculated one from the Materials Project"}, "ground_state": {"method": "r²SCAN+U", "program": "dft", "energy_above_hull_meV_per_atom": 2, "magnetic_order": "antiferromagnetic"}, "notes_on_the_results": {"notes": ["Holes, whose edge lies at the zone-boundary point k = (0.5, 0.5, 0): 75 mₑ at 17° from [10−1], 130 at 13° from [1−10] and 320 at 4° from [111], with a harmonic mean of 120. Their density-of-states mass, with all bands and valleys, is 20.8 mₑ. At the edge's own wavevector, the next band of its spin lies 1.28 eV lower. Among the states within 0.1 eV of the edge, that vertical distance falls to about 1.22 eV.", "The remaining notes are on the crystal's structure and ground state.", "The crystal's relaxation began in space group R-3 with 40 atoms in the primitive cell, and didn't keep that symmetry."], "on_the_method": {"known_error": "We have no test on magnets or on bands as narrow as its electrons' and holes', whose masses depend strongly on the functional and the U, and whose real carriers often hop as small polarons."}}, "run_times": {"this_property": ["r²SCAN+U single point with band energies, 7 runs (40 atoms, 80 k-points, spin-polarised): from 2.2 min (bands at 14 k-points) to 10 min (bands at 320 k-points) on 16 vCPUs (AMD EPYC), summing to 43 min.", "BoltzTraP2, band interpolation and Boltzmann transport (40 atoms, 12 bands, 593 irreducible k-points): 30 s on 4 vCPUs (AMD EPYC).", "Together these used 11 vCPU-hours."]}}